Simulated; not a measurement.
{"formula": "CaPdGa", "space_group": "Pbcm", "property": "Bader charges", "method": {"name": "r²SCAN, with Bader's analysis of the density", "program": "our DFT code", "known_error": "In our tests on over 100 crystals, our DFT code's and VASP's mean charges of an element differed by 0.01 e in the median, and by about 0.3 e at most, in perchlorates, where our DFT code's match a calculation with all the electrons."}, "notes": ["A Bader charge is not an oxidation state: in a salt it's usually smaller, and in an alloy it also counts how the atoms share the space.", "Our own script averages the atoms' charges, and gives any maximum of the density on a bond between two like atoms of a non-metal or metalloid to those atoms.", "Electrons between the atoms, as in an electride, count as an atom's unless the density has a maximum there."], "caution": "The crystal's structure or ground state is in some doubt; see the notes after the results.", "structure": {"cell": {"a": 5.586, "b": 7.878, "c": 5.577}, "sites": [["Ca", "4d", 0.1426, 0.0998, 0.25], ["Pd", "4d", 0.3679, 0.4734, 0.25], ["Ga", "4c", 0.6138, 0.25, 0]], "relaxed_in": "r²SCAN", "starting_structure": "a calculated one from the Alexandria database"}, "values": {"mean_charges_e": {"Ca": 1.35, "Pd": -1.22, "Ga": -0.13}, "mean_basin_volumes_Å3": {"Ca": 14.6, "Pd": 26.2, "Ga": 20.5}}, "ground_state": {"method": "r²SCAN", "program": "our DFT code", "energy_above_hull_meV_per_atom": 27, "magnetic_order": "none"}, "notes_on_the_results": {"notes": ["The remaining notes are on the crystal's structure and ground state.", "The crystal lies 27 meV per atom above another structure of this formula, one built by analogy with a form of CaPtGa, in space group Pnma."]}, "run_times": {"this_property": ["Our DFT code, r²SCAN single point with Bader charges (12 atoms, 392 k-points): 33 s on 16 vCPUs (Intel Xeon)."]}}